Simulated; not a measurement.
{"formula": "LiMnGe2O6", "space_group": "C2/c", "property": "Bader charges", "method": {"name": "r²SCAN+U (U = 1.7 eV on Mn), with Bader's analysis of the density", "program": "our DFT code", "known_error": "In our tests on over 100 crystals, our DFT code's and VASP's mean charges of an element differed by 0.01 e in the median, and by about 0.3 e at most, in perchlorates, where our DFT code's match a calculation with all the electrons."}, "notes": ["A Bader charge is not an oxidation state: in a salt it's usually smaller, and in an alloy it also counts how the atoms share the space.", "Our own script averages the atoms' charges, and gives any maximum of the density on a bond between two like atoms of a non-metal or metalloid to those atoms.", "The remaining notes are on the crystal's structure and ground state.", "In our tests on oxides, the gap in r²SCAN with a U missed measured ones by 0.5 eV on average, and was about as often too wide as too narrow.", "r²SCAN+U can choose the wrong magnetic order, or give one to a crystal that really has none."], "values": {"mean_charges_e": {"Li": 0.92, "Mn": 1.89, "Ge": 2.51, "O": -1.3}, "mean_basin_volumes_Å3": {"Li": 3.5, "Mn": 8.0, "Ge": 7.5, "O": 14.4}}, "structure": {"cell": {"a": 9.919, "b": 8.434, "c": 5.666, "beta": 108.06}, "sites": [["Li", "4e", 0, 0.2205, 0.25], ["Mn", "4e", 0, 0.5817, 0.25], ["Ge", "8f", 0.2062, 0.0916, 0.7392], ["O", "8f", 0.1084, 0.4071, 0.1678], ["O", "8f", 0.1335, 0.0261, 0.4273], ["O", "8f", 0.1417, 0.2822, 0.7141]], "relaxed_in": "r²SCAN+U (U = 1.7 eV on Mn)", "starting_structure": "a calculated one from the Alexandria database"}, "ground_state": {"method": "r²SCAN+U", "program": "our DFT code", "energy_above_hull_meV_per_atom": 26, "magnetic_order": "antiferromagnetic"}, "run_times": {"this_property": ["Our DFT code, r²SCAN+U single point with Bader charges (20 atoms, 175 k-points, spin-polarised): 38 s on 16 vCPUs (Intel Xeon)."]}}